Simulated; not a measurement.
{"formula": "BaSr2In6O12", "space_group": "P-6", "property": "band gap", "method": {"name": "HSE06, without phonons or spin–orbit coupling, but for the values that name the coupling", "program": "dft", "known_error": "In our tests on 31 oxides and halides of Zn, Cd, Ga, In, Ge, Sn or Sb, HSE06's gap was nearly always narrower than the measured one, by 0.55 eV on average."}, "notes": ["HSE06's band edges were sought on its k-mesh, at points where the ground state's bands lie at or near their edges, and where its own levels pointed to a narrower gap. So a place that symmetry doesn't fix is usually taken from those bands, and is only rough.", "Coordinates of k are in the reciprocal axes of the conventional cell."], "values": {"band_gap_eV": 3.46, "gap_type": "indirect", "valence_top_at": "near k = (0.01, 0.48, 0.25)", "conduction_bottom_at": "Γ", "least_direct_gap_eV": 3.56, "least_direct_gap_at": "Γ", "band_gap_with_spin_orbit_eV": 3.46}, "structure": {"cell": {"a": 9.996, "c": 3.313}, "sites": [["Ba", "1a", 0, 0, 0], ["Sr", "1c", "1/3", "2/3", 0], ["Sr", "1f", "2/3", "1/3", 0.5], ["In", "3j", 0.0016, 0.3506, 0], ["In", "3k", 0.3494, 0.3487, 0.5], ["O", "3j", 0.115, 0.8035, 0], ["O", "3j", 0.5223, 0.3969, 0], ["O", "3k", 0.1215, 0.52, 0.5], ["O", "3k", 0.2873, 0.104, 0.5]], "relaxed_in": "r²SCAN", "starting_structure": "a calculated one from the Materials Project"}, "ground_state": {"method": "r²SCAN", "program": "dft", "energy_above_hull_meV_per_atom": 18, "band_gap_eV": 2.59, "magnetic_order": "none"}, "notes_on_the_results": {"notes": ["Spin–orbit coupling doesn't change the gap in r²SCAN on this structure, and so is taken not to change HSE06's.", "The remaining notes are on the crystal's structure and ground state.", "The crystal's relaxation began in space group P3 with 21 atoms in the primitive cell, and ended within 0.03 Å of the higher symmetry of space group P-6."]}, "run_times": {"this_property": ["HSE06 single point with band energies (21 atoms, 45 k-points, bands at 5 k-points): 41 s on 16 vCPUs (AMD EPYC).", "r²SCAN+SOC single point with band energies (21 atoms, 45 k-points, with a search for the band edges over many further k-points): 80 s on 16 vCPUs (AMD EPYC).", "Together these used 32 vCPU-minutes.", "Of these, the runs added for a study of the band edges with spin–orbit coupling (methods run: r²SCAN+SOC) used 21 vCPU-minutes.", "A calculation may also rest on runs that weren't added for it."]}}